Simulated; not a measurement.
{"material": "amorphous Sc₀.₉Si₀.₁O₁.₅₅ on GaN", "family": "amorphous insulators on GaN and silicon carbide", "design": {"channel": "GaN", "host": "Sc", "guest": "Si", "share": 0.1, "nitrogen": 0}, "what": "one cell of amorphous Sc₀.₉Si₀.₁O₁.₅₅", "formula": "Sc38O65Si4", "method": "Quenched from the melt with the learned potential PET-MAD, which also gave the vibrations, and relaxed with its cell in r²SCAN (our DFT code). The gap with vibrations is from one snapshot, so its difference from the gap at rest is noisy. A gap is at Γ. It passes over one filled level for every 20 anions, and up to as many empty ones that are spread over fewer than ten atoms. The number of empty levels that are passed over is 1 in r²SCAN, 1 in HSE06, and in dielectric-dependent PBE0 1 at rest and 3 in the snapshot. So those four gaps may not all end on the same level. With 1 empty level passed over in each, and the same filled ones, the gaps would be 4.25, 5.44, 6.18 and 5.81 eV. Our DFT code is version 0.2.0, and VASP is version 6.6.1, in our patched build r10. PET-MAD gives forces in two ways, as the gradient of its energy and by a quicker direct prediction, which needn't agree with it. This cell was quenched with the gradient, and the glasses in the method's own check against measurements with the direct forces. The optical permittivity is from r²SCAN in VASP.", "check_against_measurements": {"summary": "Barriers for holes were compared with 18 photoemission values from three groups, mostly of simple oxides on GaN. A change of insulator within one group's values was 0.63 eV off, against 1.03 eV for predicting no change, but among the metal oxides alone it was hardly better than predicting no change. Barriers for electrons failed the same check (1.6 eV off, no better than no change), and oxynitrides, the interface's own dipole and the other properties are unchecked.", "properties": {"barrier for holes": {"bar": "missed, with an error in a change of 0.63 eV, where 0.5 was allowed and predicting no change gives 1.03", "least_change_taken_as_resolved": "0.65 eV"}}, "failed": {"barrier for electrons": "an error in a change of 1.63 eV, against a bar of 0.50 and 1.60 for predicting no change"}}, "known_limit": "Against 12 measured cases on GaN and SiC, ten of this method's conduction edges were within about 0.8 eV, as often high as low. MgO's was about 3 eV too low, and that of an oxide of Al and Ti 1.5 eV too high. So a change in the barrier for electrons between insulators was no better than predicting none.", "caveats": ["By our own rule, a cell is partly crystallised if its cations' strongest Bragg peak is over half a perfect crystal's. Glassy ones have 0.15 to 0.4 of it, and some lie between.", "The hybrid's gaps of these glasses can miss those of real films by about 2 eV either way. Silica's is 9.9 eV against a measured 8.9 (Afanas'ev and Stesmans, 2000), and MgO's barriers on GaN are 2.3 eV for holes and 0.1 for electrons, against a measured 1.2 and 2.8 (Supardan and colleagues, 2019)."], "quench_ps": 14.4, "partly_crystallised": false, "density_g_cm3": 3.62, "optical_permittivity_zz": 4.044, "gap_ev": {"r2scan": 4.246, "hse06": 5.445, "dielectric_dependent_pbe0": 6.18, "dielectric_dependent_pbe0_with_vibrations": 6.03}, "cations": {"Sc": {"anions_around": 6.0, "median_bond_angstrom": 2.116}, "Si": {"anions_around": 4.0, "median_bond_angstrom": 1.639}}, "largest_force_left_ev_angstrom": 0.05, "structure_from_learned_potential": {"lattice_angstrom": [[10.964, 0.0, 0.0], [0.0, 10.964, 0.0], [0.0, 0.0, 10.964]], "sites_fractional": [["O", 0.9765, 0.0619, 0.583], ["O", 0.942, 0.5495, 0.2521], ["O", 0.799, 0.9421, 0.469], ["O", 0.4011, 0.7236, 0.3752], ["O", 0.7784, 0.7117, 0.4017], ["O", 0.7754, 0.4252, 0.8086], ["Sc", 0.6935, 0.5995, 0.5127], ["Sc", 0.2403, 0.7374, 0.1166], ["Sc", 0.9551, 0.6373, 0.4121], ["O", 0.343, 0.0959, 0.6669], ["Sc", 0.9889, 0.3767, 0.1973], ["O", 0.8069, 0.018, 0.2315], ["O", 0.474, 0.8754, 0.8236], ["Sc", 0.9452, 0.9241, 0.1361], ["Sc", 0.147, 0.7114, 0.6299], ["O", 0.8332, 0.2871, 0.597], ["Sc", 0.9106, 0.8841, 0.6017], ["Si", 0.3833, 0.2185, 0.5859], ["O", 0.8924, 0.9929, 0.9755], ["O", 0.5577, 0.9674, 0.3932], ["Sc", 0.0144, 0.1217, 0.9511], ["Sc", 0.1637, 0.042, 0.6048], ["Sc", 0.4974, 0.3767, 0.402], ["O", 0.6847, 0.2542, 0.0432], ["O", 0.1978, 0.6405, 0.9517], ["O", 0.262, 0.1438, 0.2267], ["Sc", 0.52, 0.1694, 0.0214], ["O", 0.3281, 0.0904, 0.0018], ["O", 0.6509, 0.7385, 0.9152], ["O", 0.7393, 0.174, 0.402], ["Sc", 0.8927, 0.545, 0.6981], ["O", 0.8697, 0.5099, 0.5086], ["O", 0.1424, 0.813, 0.8034], ["O", 0.5649, 0.7661, 0.1953], ["Sc", 0.9082, 0.075, 0.3867], ["O", 0.8842, 0.1993, 0.8402], ["Sc", 0.8163, 0.3464, 0.4234], ["O", 0.53, 0.2209, 0.5665], ["O", 0.0352, 0.9706, 0.3058], ["Sc", 0.1848, 0.4243, 0.5992], ["O", 0.9914, 0.4682, 0.0224], ["O", 0.6748, 0.128, 0.7138], ["O", 0.5596, 0.9379, 0.6253], ["Sc", 0.6442, 0.5544, 0.8738], ["Sc", 0.4155, 0.4219, 0.8496], ["Sc", 0.5116, 0.048, 0.7663], ["Sc", 0.6693, 0.3165, 0.6768], ["O", 0.4521, 0.6165, 0.8179], ["O", 0.3273, 0.323, 0.6762], ["O", 0.1122, 0.8744, 0.5408], ["Sc", 0.1807, 0.882, 0.3584], ["O", 0.5397, 0.0603, 0.167], ["Sc", 0.9783, 0.2283, 0.6783], ["Sc", 0.7733, 0.0432, 0.8492], ["O", 0.7896, 0.8985, 0.7357], ["O", 0.9818, 0.2479, 0.3466], ["O", 0.5425, 0.4454, 0.7169], ["O", 0.5517, 0.701, 0.5707], ["O", 0.1107, 0.0188, 0.0692], ["O", 0.7502, 0.52, 0.037], ["O", 0.7845, 0.3542, 0.236], ["O", 0.2359, 0.5532, 0.7191], ["Sc", 0.6335, 0.7914, 0.7338], ["Sc", 0.5451, 0.8535, 0.0084], ["O", 0.3284, 0.7586, 0.6324], ["O", 0.6077, 0.0266, 0.9329], ["O", 0.1196, 0.1206, 0.7848], ["O", 0.1659, 0.4043, 0.286], ["Sc", 0.6272, 0.427, 0.1445], ["O", 0.3535, 0.6109, 0.1863], ["Sc", 0.1712, 0.242, 0.3598], ["Sc", 0.2802, 0.1914, 0.8415], ["O", 0.9626, 0.2443, 0.0702], ["O", 0.5261, 0.4439, 0.9878], ["Sc", 0.2441, 0.5638, 0.3464], ["O", 0.8315, 0.7848, 0.1714], ["O", 0.5357, 0.2846, 0.2498], ["O", 0.0341, 0.7706, 0.0384], ["Si", 0.4752, 0.6654, 0.2586], ["Sc", 0.1165, 0.4769, 0.8843], ["O", 0.5526, 0.5395, 0.2908], ["O", 0.1464, 0.7154, 0.2884], ["Sc", 0.3379, 0.7542, 0.8374], ["O", 0.3573, 0.4819, 0.4799], ["Sc", 0.4271, 0.0753, 0.3149], ["O", 0.7315, 0.6318, 0.6988], ["O", 0.31, 0.9814, 0.4465], ["O", 0.1395, 0.2343, 0.5478], ["O", 0.3533, 0.2289, 0.4376], ["O", 0.4643, 0.2206, 0.85], ["Sc", 0.7004, 0.1725, 0.2189], ["Sc", 0.8363, 0.3459, 0.9676], ["Sc", 0.8905, 0.6262, 0.0971], ["Sc", 0.6618, 0.0565, 0.5285], ["O", 0.9877, 0.6307, 0.841], ["Sc", 0.443, 0.8514, 0.5078], ["O", 0.0387, 0.4068, 0.7229], ["Si", 0.2462, 0.0422, 0.1181], ["O", 0.1275, 0.5739, 0.4935], ["O", 0.2832, 0.9178, 0.1947], ["O", 0.2461, 0.3529, 0.9126], ["Si", 0.0798, 0.7261, 0.9049], ["Sc", 0.7159, 0.8535, 0.2999], ["O", 0.9593, 0.7068, 0.6037], ["Sc", 0.4208, 0.5863, 0.633], ["O", 0.6501, 0.4184, 0.4902], ["O", 0.373, 0.7967, 0.0125]]}, "structure_after_r2scan": {"lattice_angstrom": [[11.074, 0.024, 0.174], [0.024, 10.9, -0.099], [0.174, -0.099, 10.874]], "sites_fractional": [["O", 0.9806, 0.062, 0.5754], ["O", 0.9399, 0.5458, 0.2527], ["O", 0.796, 0.9477, 0.4691], ["O", 0.3991, 0.7224, 0.3797], ["O", 0.7853, 0.7149, 0.4074], ["O", 0.7763, 0.4257, 0.8055], ["Sc", 0.6966, 0.6009, 0.5148], ["Sc", 0.2408, 0.7322, 0.1196], ["Sc", 0.9605, 0.6364, 0.4127], ["O", 0.3469, 0.0954, 0.6659], ["Sc", 0.9942, 0.3752, 0.192], ["O", 0.8054, 0.0177, 0.2307], ["O", 0.473, 0.8783, 0.8269], ["Sc", 0.9425, 0.9235, 0.1342], ["Sc", 0.1449, 0.7107, 0.6367], ["O", 0.8364, 0.2847, 0.59], ["Sc", 0.909, 0.8866, 0.5976], ["Si", 0.3858, 0.2174, 0.5839], ["O", 0.8907, 0.9898, 0.9716], ["O", 0.5546, 0.9679, 0.3929], ["Sc", 0.0138, 0.1154, 0.9445], ["Sc", 0.1674, 0.0417, 0.6032], ["Sc", 0.5017, 0.372, 0.4015], ["O", 0.688, 0.251, 0.0364], ["O", 0.1969, 0.6403, 0.9537], ["O", 0.2603, 0.143, 0.2251], ["Sc", 0.5177, 0.1752, 0.0274], ["O", 0.3257, 0.0867, 0.9984], ["O", 0.6446, 0.7419, 0.9174], ["O", 0.7376, 0.1785, 0.398], ["Sc", 0.8936, 0.5472, 0.6982], ["O", 0.8709, 0.5103, 0.51], ["O", 0.1459, 0.8173, 0.8115], ["O", 0.5644, 0.7667, 0.1986], ["Sc", 0.9074, 0.0778, 0.3871], ["O", 0.8867, 0.1981, 0.8365], ["Sc", 0.8184, 0.3495, 0.4183], ["O", 0.5314, 0.2244, 0.5627], ["O", 0.0292, 0.9628, 0.3075], ["Sc", 0.1882, 0.4229, 0.6], ["O", 0.9894, 0.4679, 0.0191], ["O", 0.6731, 0.1327, 0.7133], ["O", 0.5603, 0.9388, 0.6258], ["Sc", 0.6432, 0.5571, 0.8747], ["Sc", 0.4172, 0.4216, 0.8553], ["Sc", 0.5115, 0.0508, 0.77], ["Sc", 0.6722, 0.319, 0.6743], ["O", 0.4466, 0.6155, 0.8215], ["O", 0.329, 0.3232, 0.6768], ["O", 0.1127, 0.8712, 0.5455], ["Sc", 0.1752, 0.8788, 0.3614], ["O", 0.5309, 0.0489, 0.1591], ["Sc", 0.9785, 0.2299, 0.6728], ["Sc", 0.7706, 0.0488, 0.8508], ["O", 0.7877, 0.9026, 0.7348], ["O", 0.9848, 0.2491, 0.3434], ["O", 0.5445, 0.4461, 0.7187], ["O", 0.5515, 0.7007, 0.5728], ["O", 0.1083, 0.0186, 0.0678], ["O", 0.7503, 0.5219, 0.0348], ["O", 0.787, 0.3513, 0.229], ["O", 0.2337, 0.553, 0.7211], ["Sc", 0.6341, 0.7949, 0.7364], ["Sc", 0.539, 0.8626, 0.0151], ["O", 0.3273, 0.7577, 0.6366], ["O", 0.6054, 0.0302, 0.9317], ["O", 0.1222, 0.121, 0.7804], ["O", 0.168, 0.4059, 0.2828], ["Sc", 0.6294, 0.4284, 0.1428], ["O", 0.3573, 0.6099, 0.1872], ["Sc", 0.1719, 0.2447, 0.3581], ["Sc", 0.2797, 0.1918, 0.8425], ["O", 0.9636, 0.2429, 0.0642], ["O", 0.5285, 0.4424, 0.9904], ["Sc", 0.2481, 0.5608, 0.3493], ["O", 0.8292, 0.7835, 0.1725], ["O", 0.539, 0.282, 0.2407], ["O", 0.0325, 0.7682, 0.0455], ["Si", 0.4754, 0.665, 0.2603], ["Sc", 0.1179, 0.4776, 0.8802], ["O", 0.5527, 0.5388, 0.291], ["O", 0.1451, 0.7091, 0.2943], ["Sc", 0.3379, 0.7595, 0.8406], ["O", 0.3594, 0.4781, 0.4801], ["Sc", 0.4205, 0.0636, 0.3122], ["O", 0.7309, 0.6335, 0.701], ["O", 0.3047, 0.9791, 0.4488], ["O", 0.1423, 0.2357, 0.5464], ["O", 0.3569, 0.2246, 0.4352], ["O", 0.4613, 0.2236, 0.8553], ["Sc", 0.7055, 0.174, 0.2144], ["Sc", 0.8385, 0.3451, 0.9644], ["Sc", 0.8896, 0.6241, 0.0982], ["Sc", 0.6569, 0.0607, 0.5257], ["O", 0.9928, 0.6344, 0.8393], ["Sc", 0.4415, 0.8507, 0.514], ["O", 0.0382, 0.4075, 0.7218], ["Si", 0.2421, 0.0398, 0.1158], ["O", 0.1294, 0.5709, 0.4982], ["O", 0.2757, 0.9173, 0.1963], ["O", 0.2452, 0.3555, 0.914], ["Si", 0.0816, 0.7274, 0.9095], ["Sc", 0.7169, 0.8533, 0.3039], ["O", 0.9594, 0.7081, 0.6047], ["Sc", 0.4211, 0.5848, 0.6358], ["O", 0.6522, 0.4199, 0.4869], ["O", 0.3712, 0.7977, 0.0175]]}, "run_times": ["r²SCAN and HSE06 on the channel's crystal in our DFT code (4 atoms): 11 s on 16 vCPUs (Intel Xeon).", "melt and quench of the insulator on the channel with PET-MAD, 10 runs (289 atoms): 643 to 1,403 s each on 16 vCPUs (AMD EPYC, Intel Xeon).", "r²SCAN relaxation of the stack in our DFT code, 10 runs (379 atoms): 439 to 1,582 s each on 16 vCPUs (AMD EPYC, Intel Xeon).", "melt, quench and vibrations of the glass with PET-MAD, on its energy's gradient, 6 runs (107 atoms): 3,267 to 3,553 s each on 4 vCPUs (AMD EPYC).", "r²SCAN relaxation of the glass in our DFT code, 6 runs (107 atoms): 120 to 359 s each on 16 vCPUs (AMD EPYC, Intel Xeon).", "levels of the glass in our DFT code, once with HSE06 and twice with dielectric-dependent PBE0, 6 runs (107 atoms): 250 to 1,252 s each on 16 vCPUs (AMD EPYC, Intel Xeon)."]}